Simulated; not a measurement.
{"material": "amorphous Ta₇₃Ni₂₇", "nominal_atomic_percent": {"Ni": 27.0, "Ta": 73.0}, "how_its_cells_were_made": "The learned potential PET-MAD-S 1.6 cooled 6 melts of about 100 atoms (starting temperature 2500 to 2800 K) at 19 to 22 K/ps, with its pressure corrected to DFT's, to 45% of their starting temperature, and then to 300 K in a few ps. VASP, in r²SCAN at one k-point, without spin, then relaxed each glass's atoms and volume at 0 K. So fast a quench leaves more disorder than a real glass has, and the composition may really crystallise or unmix.", "cell": "Number 1 of 6. One cell's values scatter about the glass's.", "atoms_in_the_cell": {"Ni": 27, "Ta": 72}, "structure": {"method": "A learned potential's quench, relaxed in r²SCAN by VASP.", "cubic_cell_side_angstrom": 11.715, "positions_angstrom": {"Ni": [[10.58, 10.02, 10.33], [11.69, 2.38, 7.54], [11.64, 2.03, 2.54], [0.62, 8.33, 9.81], [4.25, 5.54, 0.61], [5.15, 1.35, 7.35], [6.27, 3.45, 4.15], [8.78, 9.96, 8.63], [10.48, 5.6, 5.56], [2.52, 6.82, 9.36], [8.2, 0.09, 1.13], [7.47, 10.94, 5.12], [6.2, 6.66, 6.98], [8.9, 6.29, 10.74], [6.23, 10.06, 1.13], [3.84, 3.24, 8.74], [10.23, 10.73, 1.04], [3.79, 3.92, 5.07], [4.57, 1.01, 9.55], [1.15, 10.72, 9.47], [10.11, 3.14, 5.78], [2.06, 4.72, 1.7], [11.62, 4.11, 0.77], [10.02, 7.67, 9.22], [2.99, 9.19, 10.11], [7.16, 9.09, 7.21], [1.07, 0.09, 7.17]], "Ta": [[2.92, 11.68, 11.26], [0.93, 9.49, 0.32], [6.99, 2.87, 1.13], [10.8, 0.39, 8.84], [3.83, 9.77, 1.01], [7.0, 5.46, 2.78], [8.13, 9.69, 2.74], [9.92, 0.28, 6.38], [0.25, 6.72, 1.88], [1.89, 1.69, 9.53], [9.86, 0.18, 3.59], [0.02, 0.39, 11.47], [4.84, 7.52, 2.47], [2.69, 2.22, 6.68], [4.31, 2.81, 11.43], [0.37, 7.44, 4.87], [10.39, 4.78, 8.04], [8.89, 3.82, 10.67], [10.04, 8.07, 0.46], [7.3, 0.2, 8.06], [11.6, 6.0, 10.59], [4.87, 1.49, 4.79], [1.3, 11.56, 2.43], [6.03, 0.51, 11.56], [3.8, 8.33, 5.26], [9.37, 5.12, 1.33], [0.47, 10.34, 5.11], [2.35, 2.51, 3.69], [5.01, 7.8, 11.06], [3.2, 5.92, 6.8], [4.61, 8.18, 8.11], [1.82, 2.29, 0.87], [2.3, 4.6, 10.95], [7.61, 1.77, 5.66], [11.3, 2.9, 10.25], [2.58, 5.99, 3.7], [9.0, 7.25, 6.88], [6.87, 8.05, 4.75], [5.15, 10.27, 3.61], [11.56, 4.46, 3.42], [4.8, 5.51, 9.25], [7.47, 7.57, 1.09], [0.36, 6.79, 7.67], [3.3, 11.16, 8.18], [9.4, 6.93, 3.54], [5.64, 10.22, 9.66], [5.23, 5.8, 4.8], [9.49, 9.35, 5.23], [0.97, 4.35, 5.83], [6.54, 5.27, 11.46], [5.37, 10.5, 6.4], [0.3, 1.53, 5.0], [2.01, 8.91, 7.5], [7.21, 7.72, 9.43], [5.62, 3.79, 6.89], [2.17, 8.83, 3.04], [4.17, 0.89, 2.06], [7.58, 5.17, 8.54], [8.85, 2.6, 8.02], [7.0, 0.82, 3.04], [2.52, 7.26, 0.4], [8.14, 9.86, 11.12], [1.49, 4.34, 8.45], [8.88, 3.18, 3.55], [4.43, 3.88, 2.42], [9.77, 2.07, 1.13], [6.39, 2.85, 9.63], [11.06, 9.26, 2.83], [11.04, 9.47, 7.71], [8.06, 4.91, 5.63], [2.91, 11.38, 5.05], [8.6, 0.98, 10.47]]}}, "density": {"method": "The volume that VASP's r²SCAN gave after the learned potential's quench.", "known_error": "Against 31 measured amorphous metals it was 3% high on average, and its root-mean-square error in a change was 9%.", "g_per_cm3": 15.1}, "resistivity": {"method": "Calculated by the Kubo–Greenwood formula, in r²SCAN without spin, by our plane-wave PAW DFT code, at 500 eV on a shifted 3×3×3 mesh. The formula's delta function is broadened to a half-width of 0.1 eV at 1/e of its height. The conductivity is averaged over the axes. The structure is VASP's relaxed one, with no thermal motion, so the temperature enters only by the Fermi function. Spin–orbit coupling, localisation beyond the cell, and a real sample's impurities, voids and surfaces are left out.", "known_error": "It narrowly missed our bar on 93 measured amorphous metals with under 40% of Mn, Fe and Co. It was about 10% low on average, and the root-mean-square error of the logarithm was 26% (32% among films), against 53% for one constant. By a split made afterwards, the 71 that are based on transition metals give 21% against 28%, with 83% of clearly different pairs in the right order, where our bar is 85%. All ten that measure over 300 µΩ cm came out at 0.4 to 0.7 of that. Only one of the 93 held nitrogen, and none was a boride or phosphide of an early transition metal.", "at_300_k_microohm_cm": 136.0, "at_other_broadenings_microohm_cm": {"0.05 eV": 142.0, "0.2 eV": 134.0, "0.4 eV": 134.0}, "notes_on_the_results": {"cautions": ["Among the checked alloys that were calculated at 100 to 200 µΩ cm, one constant did as well as this method (22%), so a small difference from another such alloy may not be real."]}}, "density_of_states": {"method": "Our sums over the same levels, in r²SCAN without spin, by our plane-wave PAW DFT code, each broadened by exp(−x²/s²) with s = 0.15 eV, and counting both spins.", "known_error": "It wasn't checked against measurements. A measured Sommerfeld coefficient is larger than the bare one, by the electrons' coupling to vibrations and spins.", "at_the_fermi_level_per_ev_and_atom": 0.89}, "run_times": ["r²SCAN ground state and Kubo–Greenwood sums in our DFT code (99 atoms): 353 s on 16 vCPUs (AMD EPYC)."]}